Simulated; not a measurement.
{"formula": "KLiCeBr6", "space_group": "P-31c", "property": "spin–orbit splittings at the band edges", "method": {"name": "r²SCAN with spin–orbit coupling", "program": "dft", "known_error": "In our tests on 11 semiconductors with no atom heavier than tellurium, r²SCAN's split-off energies were typically 5% under the measured ones (in Carrier and Wei, arXiv:cond-mat/0403409), while its gaps are usually too narrow, and its spin splittings have had only one test against measurement (Sakano et al., arXiv:1205.3005)."}, "notes": ["The bands, and so the gap, were made self-consistent with spin–orbit coupling, with no atom moved.", "The crystal has an inversion, which with time reversal keeps every level twofold, so no band's spins are split.", "The remaining notes are on the crystal's structure and ground state.", "r²SCAN leaves the 4f electron of trivalent Ce at the Fermi level, which can make an insulator a metal. A partly filled 4f shell has several states in r²SCAN, and a calculation can end in one that is up to 0.1 eV per atom above the lowest.", "The gap of a halide in r²SCAN+rVV10 is typically 25 to 35% too narrow, by our tests."], "caution": "The crystal's structure or ground state is in some doubt; see the notes after the results.", "values": {"r²SCAN_gap_without_the_coupling_eV": 1.51, "r²SCAN_gap_with_the_coupling_eV": 1.35, "valence_top_at": "Γ", "conduction_bottom_at": "Γ", "valence_spin_splitting_meV": 0, "valence_spin_splitting_coefficient_α_eV_Å": 0, "conduction_spin_splitting_meV": 0, "conduction_spin_splitting_coefficient_α_eV_Å": 0}, "structure": {"cell": {"a": 7.103, "c": 13.866}, "sites": [["K", "2b", 0, 0, 0], ["Li", "2c", "1/3", "2/3", 0.25], ["Ce", "2d", "2/3", "1/3", 0.25], ["Br", "12i", 0.0052, 0.3709, 0.1349]], "relaxed_in": "r²SCAN+rVV10", "starting_structure": "a calculated one from the Alexandria database"}, "ground_state": {"method": "r²SCAN+rVV10", "program": "dft", "energy_above_hull_meV_per_atom": 21, "magnetic_order": "none"}, "notes_on_the_results": {"notes": ["Without the coupling, neither edge is a threefold level that lies clear of the other bands, so no split-off energy is given.", "The remaining notes are on the crystal's structure and ground state.", "Its Ce comes out tetravalent, with no moment, which is doubtful in a compound without N, O, F or Cl: in our tests Ce was trivalent in all 30 such compounds that had a gap and a measured structure, though most of their formulas ask for that. So the real crystal, if it exists, may have moments on Ce, and then a narrower gap or none, whatever the method's usual error."]}, "run_times": {"this_property": ["r²SCAN single point, 2 runs (18 atoms): 14 s (32 k-points) and 20 s (75 k-points) on 4 vCPUs (Intel Xeon).", "r²SCAN single point with band energies, 3 runs (18 atoms, 32 k-points): from 7 s (bands at 28 k-points) to 9 s (bands at 24 k-points) on 16 vCPUs (AMD EPYC), summing to 23 s.", "r²SCAN+SOC single point with band energies (18 atoms, 32 k-points, with a search for the band edges over many further k-points): 41 s on 16 vCPUs (Intel Xeon).", "Together these used 19 vCPU-minutes."]}}